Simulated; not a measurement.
{"material": "amorphous Hf₃₁Al₂₉Ti₂₆Ta₁₄ oxide", "family": "amorphous high-κ oxides", "design": {"base": "Al", "second": "Ta", "second_percent": 14, "third": "Ti", "third_percent": 26, "fourth": "Hf", "fourth_percent": 31, "nitrogen": 0}, "nominal_atomic_percent": {"Al": 9.91, "Hf": 10.6, "O": 65.81, "Ta": 4.79, "Ti": 8.89}, "method": "One cell of this glass, which learned potentials quenched from the melt and DFT then relaxed. One cell's values scatter about the glass's. Springs kept the hot anions from pairing. So fast a quench leaves more disorder than a real glass has, and the composition may really crystallise or unmix. VASP then calculated the cells in r²SCAN+rVV10 at one k-point, without spin. A cell counts as relaxed if no force is over 0.15 eV/Å. A learned potential proposes how the ions follow a strain or a field, and directions in which it slides are pinned. That can leave one cell's modulus a fifth too high. The moduli are Voigt's averages, an upper bound. Neighbours are counted within 1.32 times the cation's usual distance to its three nearest anions, and their means are over the cations. The mean bond length averages each kind of bond's median. The formation energy is from the elements' crystals and molecules, whose runs had their own cutoff and k-meshes, with no correction. The electrons' responses are plain r²SCAN's. The spectrum is of independent electrons on a finer mesh, with the empty bands raised by HSE06's shift. Tauc's line is fitted where α is 30,000 to 200,000 per cm, and no gap is given where it ends well below the cells' lowest transitions. The index is at 633 nm, from ε∞ in a finite field, with that spectrum's dispersion.", "check_against_measurements": {"summary": "Against measurements on dense films and bulk glasses of oxides and oxynitrides, this method's mean error, and its root-mean-square error in a change, were: density 1% low and 5% (45 cases); Young's modulus 18% low and 21% (29 cases); index 1% high and 3% (34 cases); dielectric constant κ 3% low and 37% (76 cases); Tauc gap 13% low and 23% (31 cases, and 1 with no value). Over amorphous materials of all sorts, they were 1% high and 2% for 50 bond lengths, and 1% high and 13% for 53 coordination numbers. No formation energy or thermal conductivity was compared.", "properties": {"density": {"bar": "met", "least_change_taken_as_resolved": "12%"}, "Young's modulus": {"bar": "missed, with an error in a change of 21% (23% among films), against a bar of 11% and 64% for predicting no change", "least_change_taken_as_resolved": "26%"}, "refractive index": {"bar": "missed, with an error in a change of 4.1% among films, against a bar of 3.5% and 19% for predicting no change", "least_change_taken_as_resolved": "7%"}, "dielectric constant κ": {"bar": "missed, with an error in a change of 37% (45% among films), against a bar of 15% and 90% for predicting no change", "least_change_taken_as_resolved": "57%"}, "Tauc gap": {"bar": "missed, with an error in a change of 23%, against a bar of 9% and 39% for predicting no change", "least_change_taken_as_resolved": "26%"}, "mean bond length": {"bar": "missed, with an error in a change of 2.7% among films, against a bar of 2% and 22% for predicting no change", "least_change_taken_as_resolved": "4%"}, "mean coordination number": {"bar": "missed, with an error in a change of 13% (15% among films), against a bar of 10% and 69% for predicting no change", "least_change_taken_as_resolved": "17%"}}}, "atoms_in_the_cell": {"Al": 10, "Hf": 11, "O": 65, "Ta": 4, "Ti": 9}, "density_g_per_cm3": 6.162, "youngs_modulus_gpa": 132.605, "mean_coordination": 5.588, "mean_bond_length_angstrom": 1.987, "formation_energy_ev_per_atom": -3.374, "bulk_modulus_gpa": 115.483, "shear_modulus_gpa": 50.666, "failures": [], "structure_from_the_learned_potential": {"cubic_cell_side_angstrom": 10.614, "positions_angstrom": {"Al": [[1.054, 8.338, 7.959], [1.1, 0.932, 4.26], [2.928, 10.244, 9.375], [5.554, 9.9, 4.601], [0.148, 6.933, 4.986], [6.257, 2.152, 4.937], [8.428, 9.869, 7.598], [8.446, 0.544, 4.112], [8.24, 8.041, 3.679], [3.239, 6.076, 8.046]], "Hf": [[8.679, 7.679, 0.736], [9.688, 3.596, 4.001], [4.842, 5.525, 5.259], [4.118, 4.828, 0.468], [9.111, 4.989, 9.346], [10.473, 10.556, 9.822], [3.83, 3.113, 8.212], [1.369, 3.423, 0.544], [2.853, 8.503, 5.486], [6.926, 5.238, 1.995], [1.606, 4.028, 5.845]], "O": [[6.501, 8.484, 4.188], [0.345, 5.229, 4.567], [4.331, 5.246, 9.145], [10.014, 1.447, 4.417], [7.608, 8.344, 7.258], [8.331, 3.345, 7.877], [7.186, 5.616, 8.585], [2.662, 2.392, 6.639], [5.223, 3.32, 4.166], [3.796, 0.957, 8.294], [10.479, 3.446, 2.078], [5.034, 9.196, 1.482], [10.064, 9.213, 8.213], [3.046, 3.172, 10.082], [0.313, 1.083, 6.691], [10.217, 9.102, 0.727], [1.506, 9.092, 9.76], [4.085, 9.388, 3.679], [1.277, 10.586, 2.762], [3.136, 0.172, 0.453], [5.587, 1.423, 6.406], [8.175, 3.142, 10.521], [9.071, 0.973, 8.435], [10.218, 6.732, 10.241], [8.351, 1.824, 2.712], [2.428, 9.404, 7.455], [6.586, 0.6, 4.121], [7.327, 8.713, 10.357], [1.134, 7.46, 6.394], [1.476, 0.736, 8.901], [2.354, 4.626, 7.581], [7.927, 2.674, 5.291], [5.728, 3.965, 1.142], [2.971, 3.811, 1.973], [5.854, 5.944, 3.577], [9.055, 9.637, 3.441], [1.919, 8.256, 1.647], [1.122, 8.175, 4.114], [8.999, 7.248, 5.13], [0.121, 3.992, 9.795], [6.865, 0.011, 8.401], [3.887, 6.849, 6.612], [3.129, 4.606, 4.708], [4.93, 4.136, 6.814], [0.398, 1.568, 0.503], [2.058, 5.617, 0.508], [4.76, 9.524, 6.133], [6.127, 0.915, 0.073], [3.833, 7.11, 4.17], [4.574, 9.399, 9.193], [1.689, 2.605, 4.223], [7.236, 7.416, 2.204], [4.785, 6.539, 1.34], [2.005, 7.012, 8.864], [8.143, 5.736, 0.421], [2.128, 10.517, 5.278], [8.451, 0.196, 6.042], [9.71, 7.417, 2.569], [3.682, 1.288, 2.945], [10.264, 3.458, 6.09], [6.86, 5.496, 6.082], [9.547, 6.063, 7.679], [5.911, 2.827, 8.795], [8.701, 0.592, 0.198], [8.234, 4.58, 3.244]], "Ta": [[9.213, 1.944, 6.683], [9.213, 2.151, 1.129], [1.337, 7.307, 0.088], [5.123, 7.694, 2.841]], "Ti": [[8.11, 6.73, 6.805], [3.468, 3.044, 3.506], [1.993, 0.703, 7.056], [0.326, 8.899, 2.595], [7.231, 1.667, 9.53], [3.187, 10.378, 2.14], [5.226, 0.047, 7.504], [6.669, 4.263, 7.615], [5.829, 9.698, 10.493]]}}, "structure_relaxed_by_dft": {"cubic_cell_side_angstrom": 10.606, "positions_angstrom": {"Al": [[1.044, 8.33, 7.957], [1.093, 0.932, 4.273], [2.92, 10.232, 9.362], [5.548, 9.907, 4.618], [0.15, 6.933, 4.976], [6.245, 2.155, 4.925], [8.424, 9.866, 7.581], [8.441, 0.55, 4.102], [8.234, 8.038, 3.682], [3.241, 6.064, 8.049]], "Hf": [[8.674, 7.684, 0.744], [9.682, 3.606, 3.986], [4.835, 5.513, 5.258], [4.114, 4.818, 0.47], [9.092, 4.995, 9.348], [10.467, 10.561, 9.815], [3.831, 3.1, 8.2], [1.376, 3.404, 0.546], [2.859, 8.49, 5.488], [6.894, 5.248, 1.983], [1.609, 4.031, 5.84]], "O": [[6.497, 8.492, 4.193], [0.349, 5.231, 4.55], [4.345, 5.23, 9.135], [10.001, 1.457, 4.428], [7.593, 8.344, 7.246], [8.34, 3.367, 7.856], [7.181, 5.621, 8.576], [2.663, 2.392, 6.633], [5.214, 3.324, 4.16], [3.799, 0.947, 8.29], [10.49, 3.432, 2.081], [4.996, 9.182, 1.496], [10.048, 9.213, 8.2], [3.046, 3.172, 10.065], [0.321, 1.088, 6.671], [10.214, 9.099, 0.733], [1.491, 9.09, 9.746], [4.085, 9.382, 3.701], [1.259, 10.588, 2.773], [3.113, 0.163, 0.454], [5.557, 1.392, 6.368], [8.146, 3.143, 10.5], [9.067, 0.981, 8.417], [10.206, 6.738, 10.229], [8.351, 1.817, 2.705], [2.428, 9.398, 7.463], [6.581, 0.603, 4.109], [7.32, 8.722, 10.355], [1.136, 7.457, 6.389], [1.478, 0.746, 8.893], [2.357, 4.619, 7.582], [7.912, 2.677, 5.273], [5.72, 3.944, 1.135], [2.967, 3.792, 1.962], [5.88, 5.955, 3.606], [9.05, 9.63, 3.443], [1.94, 8.285, 1.643], [1.132, 8.17, 4.108], [8.995, 7.245, 5.129], [0.094, 3.972, 9.811], [6.867, 0.004, 8.386], [3.887, 6.832, 6.614], [3.127, 4.599, 4.692], [4.934, 4.121, 6.803], [0.4, 1.558, 0.5], [2.057, 5.61, 0.509], [4.764, 9.48, 6.144], [6.104, 0.891, 0.071], [3.818, 7.092, 4.168], [4.562, 9.383, 9.19], [1.691, 2.599, 4.227], [7.237, 7.435, 2.209], [4.832, 6.503, 1.355], [2.011, 7.009, 8.866], [8.122, 5.749, 0.418], [2.133, 10.504, 5.277], [8.438, 0.203, 6.029], [9.712, 7.418, 2.571], [3.667, 1.27, 2.951], [10.261, 3.466, 6.073], [6.862, 5.485, 6.076], [9.546, 6.082, 7.686], [5.915, 2.799, 8.763], [8.693, 0.601, 0.191], [8.236, 4.588, 3.204]], "Ta": [[9.208, 1.956, 6.662], [9.209, 2.168, 1.123], [1.336, 7.305, 0.09], [5.126, 7.692, 2.864]], "Ti": [[8.102, 6.725, 6.809], [3.461, 3.031, 3.502], [1.996, 0.701, 7.047], [0.33, 8.902, 2.596], [7.221, 1.652, 9.529], [3.174, 10.344, 2.136], [5.226, 0.029, 7.504], [6.667, 4.266, 7.599], [5.804, 9.674, 10.5]]}}, "run_times": ["melt and quench on the learned potential PET-MAD-S 1.6 (with VASP's single points, to correct its pressure), 6 runs (97 to 102 atoms): 4,539 to 9,510 s each on 4 vCPUs (AMD EPYC).", "r²SCAN+rVV10 relaxation in VASP, 6 runs (97 to 102 atoms): 413 to 7,412 s each on 16 vCPUs (AMD EPYC, Intel Xeon).", "r²SCAN response to a field in VASP, 4 runs (97 to 102 atoms): 606 to 1,368 s each on 16 vCPUs (AMD EPYC, Intel Xeon).", "r²SCAN+rVV10 force constants in VASP, 4 runs (97 to 102 atoms): 380 to 541 s each on 16 vCPUs (AMD EPYC).", "r²SCAN+rVV10 elastic constants in VASP, 6 runs (97 to 102 atoms): 686 to 1,830 s each on 16 vCPUs (AMD EPYC, Intel Xeon).", "HSE06 levels in VASP, 4 runs (97 to 102 atoms): 110 to 207 s each on 16 vCPUs (AMD EPYC, Intel Xeon).", "r²SCAN optical spectrum in VASP, 4 runs (97 to 102 atoms): 410 to 881 s each on 16 vCPUs (AMD EPYC)."]}